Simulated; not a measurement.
{"formula": "La2Au3Sb", "space_group": "Fmmm", "property": "band gap", "method": {"name": "HSE06, without phonons or spin–orbit coupling, but for the values that name the coupling", "program": "dft", "known_error": "In our tests HSE06 closed several narrow gaps, of up to 0.3 eV, and an optical one of 0.75 eV. A zero can also be false where the real crystal has a lower symmetry."}, "caution": "The crystal's structure or ground state is in some doubt; see the notes after the results.", "structure": {"cell": {"a": 7.707, "b": 9.605, "c": 16.47}, "sites": [["La", "8f", 0.25, 0.25, 0.25], ["La", "8g", 0.2345, 0, 0], ["Au", "8i", 0, 0, 0.1657], ["Au", "16m", 0, 0.2489, 0.0832], ["Sb", "8i", 0, 0, 0.3351]], "relaxed_in": "r²SCAN", "starting_structure": "a calculated one from the Alexandria database"}, "values": {"band_gap_eV": 0.0, "band_gap_with_spin_orbit_eV": 0.0}, "ground_state": {"method": "r²SCAN", "program": "dft", "energy_above_hull_meV_per_atom": 36, "band_gap_eV": 0.0, "band_gap_with_spin_orbit_eV": 0.0, "magnetic_order": "none"}, "notes_on_the_results": {"notes": ["When HSE06 is made self-consistent with spin–orbit coupling, there is still no gap.", "The remaining notes are on the crystal's structure and ground state.", "Learned potentials relaxed some other structures of this formula and put them higher, and DFT didn't calculate them, so one may still be lower."]}, "run_times": {"this_property": ["HSE06 single point with band energies (12 atoms, 63 k-points, bands at 12 k-points): 59 s on 16 vCPUs (AMD EPYC).", "r²SCAN+SOC single point with band energies (12 atoms, 96 k-points, with a search for the band edges over many further k-points): 61 s on 16 vCPUs (AMD EPYC).", "HSE06+SOC single point with band energies (12 atoms, 63 k-points, bands at 5 k-points): 5.3 min on 32 vCPUs (AMD EPYC).", "Together these used 3.3 vCPU-hours."]}}